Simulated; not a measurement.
{"formula": "Mg5Au4Ge", "space_group": "P4/mmm", "property": "electric field gradients and quadrupole couplings", "method": {"name": "r²SCAN", "program": "dft", "known_error": "These runs use's own PAW data, which differ from the ground state's."}, "notes": ["The gradients are for atoms at rest. Vzz is the tensor's principal value of largest size. A coupling is the size of eQVzz/h, for the isotope's tabulated quadrupole moment Q (Stone, IAEA, INDC(NDS)-0833, 2021). A site's number counts its element's sites in the structure's order.", "Spin–orbit coupling is left out, which can move the gradients at and beside Au. In our tests it moved some heavy elements' by next to nothing, and Bi's in Bi₂Se₃ by over half."], "caution": "Some of these results are doubtful; see the notes after them.", "structure": {"cell": {"a": 3.266, "c": 16.677}, "sites": [["Mg", "1a", 0, 0, 0], ["Mg", "2g", 0, 0, 0.1965], ["Mg", "2g", 0, 0, 0.3925], ["Au", "2h", 0.5, 0.5, 0.0981], ["Au", "2h", 0.5, 0.5, 0.2947], ["Ge", "1d", 0.5, 0.5, 0.5]], "relaxed_in": "r²SCAN", "starting_structure": "a calculated one from the Alexandria database"}, "values": {"sites": {"Mg1": {"Vzz_1e21_V_per_m2": 0.08, "asymmetry": 0.0, "isotope": "25Mg", "quadrupole_coupling_size_MHz": 0.365, "highest_NQR_line_MHz": 0.109}, "Mg2": {"Vzz_1e21_V_per_m2": 0.09, "asymmetry": 0.0, "isotope": "25Mg", "quadrupole_coupling_size_MHz": 0.426, "highest_NQR_line_MHz": 0.128}, "Mg3": {"Vzz_1e21_V_per_m2": 0.01}, "Au1": {"Vzz_1e21_V_per_m2": -0.71, "asymmetry": 0.0, "Vzz_axis": "along c", "isotope": "197Au", "quadrupole_coupling_size_MHz": 9.33, "highest_NQR_line_MHz": 4.66}, "Au2": {"Vzz_1e21_V_per_m2": 3.46, "asymmetry": 0.0, "Vzz_axis": "along c", "isotope": "197Au", "quadrupole_coupling_size_MHz": 45.7, "highest_NQR_line_MHz": 22.9}, "Ge": {"Vzz_1e21_V_per_m2": -3.43, "asymmetry": 0.0, "isotope": "73Ge", "quadrupole_coupling_size_MHz": 16.2, "highest_NQR_line_MHz": 2.71}}}, "ground_state": {"method": "r²SCAN", "program": "dft", "energy_above_hull_meV_per_atom": 46, "magnetic_order": "none"}, "notes_on_the_results": {"notes": ["At Au1, a coarser mesh of k-points changes the gradient by 15%.", "By Löwdin's projections in the DFT code, Au1's d orbitals hold 9.83 electrons, and dxy + dx²−y² − (dxz + dyz)/2 − dz² is 0.00, with z along the axis of Vzz; Au2's d orbitals hold 9.83 electrons, and dxy + dx²−y² − (dxz + dyz)/2 − dz² is 0.00, with z along the axis of Vzz. These counts move charge from anions to cations, so they compare only between sites with like neighbours, and to about 0.03 electron. A positive imbalance makes Vzz more positive, but uneven p orbitals, which aren't counted, often outweigh it.", "The gradient at Au1 and Au2 is less sure than the known error says. Those of linear gold(I) were 11 to 38% too small, and those of square-planar gold(III) up to 1.9 mm/s off, most of all where the measured one is near zero.", "At Mg1, Mg2, Mg3 and Ge, a coarser mesh of k-points may change the gradient by up to a quarter, or by 0.04 × 10²¹ V/m² where it is small.", "At Mg3 the asymmetry comes out as 0.00, and 25Mg's coupling and highest NQR line as 0.031 and 0.009 MHz. Only Vzz is given as a value, and it shows only that the gradient is near zero, since in a metal so small a one may be mostly the k-mesh's noise."]}, "run_times": {"this_property": ["r²SCAN single point with electric field gradients (10 atoms, 2,352 k-points): 2.8 min on 4 vCPUs (Intel Xeon).", "r²SCAN single point with electric field gradients on a coarser k-mesh as a check (10 atoms, 1,176 k-points): 27 s on 4 vCPUs (Intel Xeon).", "r²SCAN single point (10 atoms, 484 k-points): 24 s on 4 vCPUs (AMD EPYC).", "Together these used 14 vCPU-minutes."]}}